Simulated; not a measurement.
{"formula": "GeO2", "space_group": "P4_2/mnm", "property": "relaxed structure and ground state", "method": {"name": "vdW-DF-cx", "program": "VASP 6.6.1", "in_general": "The crystal is relaxed with density functional theory in VASP, a plane-wave PAW code, using vdW-DF-cx, a nonlocal van der Waals functional, with spin. DFT starts from a learned potential's guess (PET-MAD or PET-OMat) where that lies near the starting structure, and from the starting structure too where the guess goes far. A few collinear magnetic orders are tried wherever a moment survives, and the relaxation keeps the starting symmetry unless such an order lowers it. All this is at 0 K, for perfectly ordered crystals, without zero-point energy, spin–orbit coupling or a Hubbard U. VASP gives the energies, forces and stresses, and our own optimiser moves the atoms and the cell, with the stress corrected for the finite cutoff."}, "values": {"volume_Å3_per_atom": 9.44, "density_g_per_cm3": 6.13, "formation_energy_eV_per_atom": -1.778, "band_gap_eV": 1.62, "least_direct_gap_eV": 1.62, "magnetic_order": "none"}, "structure": {"cell": {"a": 4.428, "c": 2.889}, "sites": [["Ge", "2a", 0, 0, 0], ["O", "4f", 0.3061, 0.3061, 0]], "relaxed_in": "vdW-DF-cx", "starting_structure": "a measured one from the Crystallography Open Database", "before_relaxation": {"space_group": "P4_2/mnm", "cell": {"a": 4.397, "c": 2.863}, "sites": [["Ge", "2a", 0, 0, 0], ["O", "4f", 0.3063, 0.3063, 0]]}}, "measured": ["Measured at an unlisted temperature: a = 4.397 Å and c = 2.863 Å (Haines et al., Physics and Chemistry of Minerals, 2000; COD 9006849). The relaxed volume is 2.3% larger. In the measured cell, the relaxed fractional coordinates put every atom within 0.01 Å of its measured place."], "notes_on_the_results": {"notes": ["Relaxed GeO₂: space group P4_2/mnm, 6 atoms in the primitive cell, 9.44 Å³ per atom, 6.13 g/cm³", "Neighbours: Ge has 6 O (4 at 1.89 and 2 at 1.92 Å) [GeO₆ octahedron, angles 80 to 100°]. O has 3 Ge (2 at 1.89 and 1 at 1.92 Å). The shortest Ge–Ge distance is 2.89 Å.", "Formation energy: −1.778 eV per atom, from Ge (space group Fd-3m) and O₂ molecules.", "Magnetism: no moments survive from a start with parallel spins.", "Band gap (vdW-DF-cx): 1.62 eV, direct, at Γ."]}, "run_times": {"this_calculation": ["VASP, vdW-DF-cx single point, 2 runs (6 atoms): 24 s (320 k-points) and 26 s (80 k-points, spin-polarised, light settings) on 16 vCPUs.", "The learned potential PET-OMat, finite-difference Hessian to precondition DFT's relaxation (6 atoms): 12 s on 4 vCPUs (AMD EPYC).", "VASP, vdW-DF-cx relaxation (6 atoms, 80 k-points, 3 steps): 37 s on 16 vCPUs (Intel Xeon).", "VASP, vdW-DF-cx single point with band energies (6 atoms, 144 k-points, bands at 121 k-points): 31 s on 16 vCPUs (Intel Xeon).", "Together these used 32 vCPU-minutes."]}}